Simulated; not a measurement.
{"series": "Core levels after a step on amorphous SiO₂ with 4.1 OH per nm²: first WL₆ binds at O–H and loses L as HL; and in this step the grafted group loses L as HL to another O–H", "what_changes": "the ligand L", "about": "These values are gathered from the members' own records, and the series may have further members that aren't given here. A pair of members is compared in the methods that have both. The methods disagree on it if two put it in opposite orders, each by more than any stated margin, and it's otherwise too close to tell if one is within that margin. Signs are counted likewise. A percentage is null where the mean size is within the margin. Agreement between methods doesn't show that they're right.", "quantities": [{"quantity": "W 4f7/2 binding energy from the clean face's vacuum level, in eV", "methods_and_checks": ["Plane-wave PAW DFT in VASP 6.6.1, as the difference of total energies with and without a core hole, corrected on a surface for the hole's periodic images. Each functional takes the same structure, which r²SCAN+rVV10 in our DFT code relaxed, mostly from a learned potential's proposal. Each element's binding energies are tied to one measured line, so the functionals' agreement on their size shows little, and it's their changes between members that test them. The runs have a frozen core, and on our test molecules r²SCAN's 2p shifts of Al, Si, P and S were on average 6 to 7% larger than all-electron PySCF's, by up to 0.6 eV, and some metals' were off by as large a share or more. A small shift whose initial- and final-state parts nearly cancel can be off by a larger one. A member with unlike atoms of an element gives the sort that its note names. Unless the quantity names an element, that atom can be of another element from one member to the next, as the one that binds comes first. Outside metals each face has its own zero, its vacuum level, so a change of binding energy between faces includes that of their potentials, and spectra wouldn't show it as it stands. Members can differ in their site and coverage, and their own records have the known errors."], "members": [{"member": "Cl", "note": "4f7/2 of W in Cl4W, bonded to 4 Cl, and to 2 O of the surface; its own record has a doubt; its sort is unchecked against measurements. Its energy was slow to settle, probably as electrons drifted into a level that the hole pulls down, so every functional's value may include some or all of that transfer.", "HSE06": 42.85, "PBEsol": 41.78}, {"member": "F", "note": "4f7/2 of W in F4W, bonded to 4 F, and to 2 O of the surface; its own record has a doubt; its sort is unchecked against measurements. Its energy was slow to settle, probably as electrons drifted into a level that the hole pulls down, so every functional's value may include some or all of that transfer.", "r²SCAN": 43.52, "HSE06": 44.13, "PBEsol": 42.87}]}, {"quantity": "shift from the substrate's own line, of a surface atom that the species has changed, in eV", "methods_and_checks": ["Plane-wave PAW DFT in VASP 6.6.1, as the difference of total energies with and without a core hole, corrected on a surface for the hole's periodic images. Each functional takes the same structure, which r²SCAN+rVV10 in our DFT code relaxed, mostly from a learned potential's proposal. Each element's binding energies are tied to one measured line, so the functionals' agreement on their size shows little, and it's their changes between members that test them. The runs have a frozen core, and on our test molecules r²SCAN's 2p shifts of Al, Si, P and S were on average 6 to 7% larger than all-electron PySCF's, by up to 0.6 eV, and some metals' were off by as large a share or more. A small shift whose initial- and final-state parts nearly cancel can be off by a larger one. A member with unlike atoms of an element gives the sort that its note names. Unless the quantity names an element, that atom can be of another element from one member to the next, as the one that binds comes first. Outside metals each face has its own zero, its vacuum level, so a change of binding energy between faces includes that of their potentials, and spectra wouldn't show it as it stands. Members can differ in their site and coverage, and their own records have the known errors."], "members": [{"member": "Cl", "note": "1s of surface O bonded to Si, and to W of the species; its sort is unchecked against measurements", "r²SCAN": -0.52, "HSE06": -0.45, "PBEsol": -0.49}, {"member": "F", "note": "1s of surface O bonded to Si, and to W of the species; its sort is unchecked against measurements", "r²SCAN": -0.06, "HSE06": 0.05, "PBEsol": -0.06}], "agreement": {"margin": 0.1, "all methods": {"on_each_member's_sign": {"agree": 1, "disagree": 0, "too_close_to_tell": 1}, "on_each_pair's_order": {"agree": 1, "disagree": 0}}, "HSE06 against r²SCAN": {"on_each_member's_sign": {"agree": 1, "disagree": 0, "too_close_to_tell": 1}, "on_each_pair's_order": {"agree": 1, "disagree": 0}, "mean_difference": 0.09, "mean_absolute_difference_as_percent_of_the_mean_size": 31.0, "mean_absolute_difference_in_changes_between_members_as_percent_of_their_mean_size": 8.7}, "PBEsol against r²SCAN": {"on_each_member's_sign": {"agree": 1, "disagree": 0, "too_close_to_tell": 1}, "on_each_pair's_order": {"agree": 1, "disagree": 0}, "mean_difference": 0.015, "mean_absolute_difference_as_percent_of_the_mean_size": 5.2, "mean_absolute_difference_in_changes_between_members_as_percent_of_their_mean_size": 6.5}}}]}